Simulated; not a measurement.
{"formula": "Cu2CdSiSe4", "space_group": "Pmn2_1", "property": "point defect", "of": {"defect": "Li on Cd's site"}, "method": {"name": "HSE06 supercell at one k-point, with the atoms held where r²SCAN left them after a search in PBEsol, and corrected for its size", "program": "VASP 6.6.1, with our DFT code for the band gap and the permittivities, and pydefect 0.10.1 for the correction", "known_error": "Only two deep acceptors' levels were checked, which were 0.06 and 0.13 eV deeper than measured."}, "notes": ["Charges from +1 to −1 were calculated, in a supercell of 48 atoms whose images lie 9.5 Å apart. There, at one mean-value k-point, away from Γ, VASP relaxed six defect structures with PBEsol, and then, with r²SCAN, the best at each charge that the defect held. A relaxation stops, often at its first step in the second functional, once it is predicted to gain under 4 meV more in the first or 8 meV in the second, and that gain is counted. One that runs out of steps may have up to 50 meV left. The size correction (after Kumagai and Oba) uses a static permittivity of 10.0 to 11.0 by axis.", "Only the nearest neighbours are listed, so longer bonds may be left out.", "A shallow level's depth isn't the hybrid's own, since the model takes its mass and permittivity from the study in r²SCAN.", "The remaining notes are on the crystal's structure and ground state.", "r²SCAN puts Cu's and Ag's filled d levels too high, so such a compound's gap is typically 0.6 to 1.1 eV too narrow, and can close."], "caution": "Some of these results are doubtful; see the notes after them.", "values": {"host_band_gap_eV": 1.57, "stable_charges": [0, -1], "transition_levels": [{"charges": "0/-1", "above_valence_band_eV": 0.07, "below_conduction_band_eV": 1.5, "kind": "shallow acceptor"}]}, "structure": {"cell": {"a": 8.016, "b": 6.809, "c": 6.569}, "sites": [["Cu", "4b", 0.2521, 0.1755, 0], ["Cd", "2a", 0, 0.6514, 0.0052], ["Si", "2a", 0, 0.3218, 0.5073], ["Se", "2a", 0, 0.2924, 0.1576], ["Se", "2a", 0, 0.6474, 0.6003], ["Se", "4b", 0.2277, 0.1572, 0.635]], "relaxed_in": "r²SCAN", "starting_structure": "a calculated one from the Materials Project"}, "ground_state": {"method": "r²SCAN", "program": "our DFT code", "energy_above_hull_meV_per_atom": 0, "magnetic_order": "none"}, "notes_on_the_results": {"notes": ["VASP then ran HSE06 on two of the defect's structures and on the perfect cell, with the atoms held. Those are the states that were stable in r²SCAN or might become so, and the hybrid hasn't tested any other charge. The valence-band top is the perfect cell's highest level, moved by r²SCAN's step from its k-point to the true top, and the gap of 1.6 eV is HSE06's by our DFT code.", "As the Fermi level rises through the gap, the defect's charge goes from 0 to −1. (0/−1) is shallow: no deeper state of its hole was found, and a hydrogen-like model with a calculated band mass of 0.56 free-electron masses binds it by roughly 0.068 eV. No positive state was found to be stable in the gap.", "Counting from the valence-band top, the study from r²SCAN's energies, in the same gap, has (0/−1) shallow, about 0.068 eV from the valence-band top by a hydrogen-like model.", "At a charge of −1, it has 4 Se at 2.54 to 2.61 Å, where Cd had 4 Se at 2.64 to 2.68 Å.", "In HSE06 some of the charge is in a band at a charge of 0, so that state is left out.", "These further numbers aren't settled. A state at a charge of 0 isn't counted, since some of the charge is in a band. If it is counted, then by HSE06's own states, at 0 and −1, (0/−1) lies 0.12 eV above the valence-band top. The energy of so spread a hole depends on the cell. At its one k-point, the perfect crystal's highest filled level lies 0.20 eV below the valence-band top, and the hole gains up to 0.12 eV by exchange with itself."]}, "run_times": {"this_property": ["Our DFT code, r²SCAN single point (16 atoms, 36 k-points): 22 s on 4 vCPUs (AMD EPYC).", "Our DFT code, HSE06 single point with band energies (16 atoms, 54 k-points, bands at 1 k-point): 3.5 min on 16 vCPUs (AMD EPYC).", "Our DFT code, r²SCAN single point with band energies (16 atoms, 54 k-points, bands at 4 k-points): 33 s on 4 vCPUs (AMD EPYC).", "Our DFT code, r²SCAN DFPT Γ-point phonons, permittivity and Born charges with their ground state (16 atoms, 120 k-points, further k-points of its own for the field's response): 5.0 min on 16 vCPUs (AMD EPYC).", "pydefect, finite-size charge corrections, 6 runs: 2 s each on 4 vCPUs, summing to 12 s.", "Its runs, timed or not, include those on the perfect crystal, and the semilocal search for the defect's structures."]}}